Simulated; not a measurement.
{"formula": "IrSbSe", "space_group": "P2_13", "property": "point defect", "of": {"defect": "Se vacancy"}, "method": {"name": "HSE06 supercell at one k-point, with the atoms held where r²SCAN left them after a search in PBEsol, and corrected for its size", "program": "VASP 6.6.1, with our DFT code for the band gap and the permittivities, our DFT code for the step to the valence-band top, and pydefect 0.10.1 for the correction", "known_error": "Seven anion vacancies' levels were 0.5 eV from measured ones on average. Any check of this hybrid's levels against measurement, here or in the notes, used r²SCAN's step from the supercell's highest filled level to the valence-band top. None was repeated with the hybrid's own step, which is used here. That step is calculated in our DFT code, and is taken to be the same in VASP."}, "notes": ["This method has missed carriers that trap themselves on low-spin Co in its oxides, so it may miss one on Ir here, and a level near a band edge may in truth be deeper.", "The remaining notes are on the crystal's structure and ground state.", "The gap in r²SCAN is typically 20 to 30% too narrow, by our tests."], "caution": "Some of these results are doubtful; see the notes after them.", "structure": {"cell": {"a": 6.229}, "sites": [["Ir", "4a", 0.254, 0.254, 0.254], ["Sb", "4a", 0.626, 0.626, 0.626], ["Se", "4a", 0.8703, 0.8703, 0.8703]], "relaxed_in": "r²SCAN", "starting_structure": "a calculated one from the Materials Project"}, "values": {"host_band_gap_eV": 1.91, "stable_charges": null, "transition_levels": [{"charges": "+2/+1", "above_valence_band_eV": 0.44, "below_conduction_band_eV": 1.46}, {"charges": "+1/0", "above_valence_band_eV": 0.53, "below_conduction_band_eV": 1.38}, {"charges": "0/-1", "above_valence_band_eV": null, "below_conduction_band_eV": null}]}, "ground_state": {"method": "r²SCAN", "program": "our DFT code", "energy_above_hull_meV_per_atom": 0, "magnetic_order": "none"}, "notes_on_the_results": {"notes": ["Charges from +2 to −2 were calculated, in a supercell of 48 atoms whose images lie 10.8 Å apart. There, at one mean-value k-point, away from Γ, VASP relaxed 14 defect structures with PBEsol, and then, with r²SCAN, the best at each charge that the defect held. A relaxation stops, often at its first step in the second functional, once it is predicted to gain under 4 meV more in the first or 8 meV in the second, and that gain is counted. One that runs out of steps may have up to 50 meV left. The size correction (after Kumagai and Oba) uses a static permittivity of 20.", "VASP then ran HSE06 on four of the defect's structures and on the perfect cell, with the atoms held. Those are the states that were stable in r²SCAN or might become so, and the hybrid hasn't tested any other charge. The valence-band top is the perfect cell's highest level, moved by HSE06's own step from its k-point to the true top, and the gap of 1.9 eV is HSE06's by our DFT code. These values leave out spin–orbit coupling, which narrows the ground state's gap by 0.07 eV. The step from the perfect cell's highest filled level to the valence-band top is 0.33 eV, by two HSE06 runs in our DFT code on r²SCAN's structures: the perfect supercell at its one k-point, and the crystal's own cell on a k-mesh. Having only one k-point shifts that level, usually downwards through the exact exchange, and counting the step from it cancels that error.", "A carrier is widely spread in the hybrid. In so small a cell its exchange with itself and the size correction then make its level too deep, so that isn't settled.", "As the Fermi level rises through the gap, the defect's charge seems to go from +2 to +1, then 0, then −1. (+2/+1) lies 0.44 eV above the valence-band top and 1.46 eV below the conduction-band bottom. (+1/0) lies 0.53 eV above the valence-band top and 1.38 eV below the conduction-band bottom. (0/−1) isn't settled, and came out 1.41 eV above the valence-band top and 0.49 eV below the conduction-band bottom.", "Counting from the valence-band top, the study from r²SCAN's energies, in the same gap, has (+2/+1) at 0.49 eV; (+1/0) at 0.58 eV; (0/−1) at 1.57 eV.", "At a charge of 0, its 3 nearest Ir (at first 2.57 Å away) move about 0.05 Å outwards, and its nearest Sb (at first 2.64 Å away) moves about 0.45 Å inwards. At a charge of −1, with one unpaired electron and 60% of the atoms' spin on four Ir and one Sb, its 3 nearest Ir (at first 2.57 Å away) move about 0.05 Å outwards, and its nearest Sb (at first 2.64 Å away) moves about 0.4 Å inwards. At a charge of +1, with one unpaired electron and 47% of the atoms' spin on one Sb and two Ir, its 3 nearest Ir (at first 2.57 Å away) move about 0.1 Å outwards, and its nearest Sb (at first 2.64 Å away) moves about 0.1 Å inwards. At a charge of +2, its 3 nearest Ir (at first 2.57 Å away) move about 0.1 Å outwards, and its nearest Sb (at first 2.64 Å away) moves about 0.1 Å outwards.", "At a charge of −1 a carrier has a wide orbital, which in so small a cell gains up to 0.14 eV too much by exchange with itself, so it may be bound that much less.", "The charge +1 is stable by only 0.05 eV, which is within this method's error, so it may not be stable at all.", "Another form of this crystal is 2 meV per atom lower, so this one may be unstable to a distortion that this supercell can't hold."]}, "run_times": {"this_property": ["Our DFT code, r²SCAN single point (12 atoms, 54 k-points): 10 s on 4 vCPUs (AMD EPYC).", "Our DFT code, HSE06 single point with band energies (12 atoms, 54 k-points, bands at 4 k-points): 95 s on 16 vCPUs (AMD EPYC).", "Our DFT code, r²SCAN single point with band energies (12 atoms, 5×5×5 k-mesh, bands at 4 k-points): 13 s on 4 vCPUs (AMD EPYC).", "Our DFT code, r²SCAN DFPT Γ-point phonons, permittivity and Born charges with their ground state (12 atoms, 54 k-points, further k-points of its own for the field's response): 41 s on 16 vCPUs (AMD EPYC).", "pydefect, finite-size charge corrections, 18 runs: 1 to 3 s each on 4 vCPUs, summing to 40 s.", "Our DFT code, HSE06 single point of the perfect supercell for the step to the valence-band top (48 atoms, 1 k-point): 28 s on 16 vCPUs (Intel Xeon).", "Our DFT code, HSE06 single point with band edges for the step to the valence-band top (12 atoms, 64 k-points): 69 s on 16 vCPUs (Intel Xeon).", "Its runs, timed or not, include those on the perfect crystal, and the semilocal search for the defect's structures."]}}